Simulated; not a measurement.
{"subject": "A step of wet etching: the Si–O bond of SiF₃–OB(OH)₂, attacked in water by H₃O⁺ (hydrolysis), with 3 further water molecules", "context": "The cluster is a free molecule that stands for one site of borosilicate glass, with no lattice to hold it. The etchant is met in acid baths. Clusters and etchants are crossed systematically, so this needn't be a workable etch, and one step's rate isn't a film's etch rate.", "cluster_smiles": "OB(O)[O:2][Si:1](F)(F)F", "etchant_smiles": "[OH3+:3]", "numbered_atoms": "1 is the centre, 2 leaves it, and 3 or an atom like it attacks. Protons on N, O, S and halogens are free to move, so the names are of the starting forms.", "total_charge": 1, "method": {"search": "A learned potential (OrbMol-v2), with a correction for the solvent that we fitted to DFT, searched at random for the complexes, intermediates and saddles, with protons passing directly or by way of the other molecules. It kept only paths on which the named etchant breaks the named bond, though a water may bind the centre too, and which leave the cluster's other bonds whole. So an attack by another of the molecules, on another bond or on a capping group may be faster. Most of that search ran on a quicker network that we taught to copy the potential, which then refined the lowest. All structures are closed shells, so no path by way of radicals, or of the solid's own electrons and holes, was searched.", "structures_and_vibrations": "B3LYP-D4 in PySCF, in a C-PCM continuum of water with SMD's radii (but at least 2 Å for metals), then converged the lowest candidates, followed each saddle downhill to both its ends by relaxations in short steps, and gave the vibrations, by differences of its forces. Its basis is def2-SVP on H to F, and def2-TZVP on heavier atoms without the main groups' f functions, with diffuse functions on N, chalcogens and halogens. Every structure, vibration and energy here is from DFT or beyond. ", "energies": "Final energies are single points by PySCF, in the def2-TZVPD basis with density fitting, in SMD's continuum of water at 25 °C, with SMD18's radii for Br and I and at least 2 Å for each metal. Elements past Kr have def2's scalar-relativistic core potentials, and there is no other relativity, no spin–orbit coupling and no counterpoise correction. The second continuum is C-PCM, with 1.2 times the van der Waals radii (1.32 Å for H, and at least 2.4 Å for metals) and no surface tensions. The values in a vacuum are on the same structures. There most ions with two or more negative charges don't bind their last electrons, which only the basis holds in. CCSD(T) is a composite estimate of its basis limit in a vacuum, with ωB97M-V's solvation energy added: Hartree–Fock in quadruple zeta, MP2's correlation extrapolated from triple and quadruple zeta (both by PySCF), and Psi4's DLPNO-CCSD(T) less its local MP2 in triple zeta, with its normal cut-offs, but for a tight one on pairs and looser ones on triples. The bases are jun-cc-pV(n+d)Z for H, B to F and Al to Cl, cc-pwCVnZ for the d block, and aug-cc-pwCVnZ less its highest diffuse shell for the heavier p block, with core potentials from Cu on. The d block's outer cores and the heavier p block's d shells are correlated, and other cores are frozen. On 14 small reactions of ours, the local approximation was 0.014 eV (0.6% of their mean size) from canonical CCSD(T) on average, and at most 0.04 eV (3%), and bound every complex a little too weakly.", "charges_and_bond_orders": "Charges, Wiberg's bond orders (both in intrinsic atomic orbitals) and frontier levels are ωB97M-V's in SMD. Atoms are numbered by their lines in that point's own structure, and angles are in degrees.", "free_energies": "A free energy adds to each method's energy the zero-point and thermal terms of a rigid rotor and harmonic oscillator, with Grimme's free-rotor entropy for soft modes, at 1 mol/L. Each state is the lowest arrangement that was found for it, with no symmetry number or entropy of conformers, so values are for one bond. Changes of conformer and of hydrogen bonds, the moves of protons away from an intermediate's centre or within the reactants' and products' complexes, and a metal's uptake of water are all taken to be fast.", "barriers_and_rates": "The barrier is the largest rise in free energy along the path, from the separate reactants, their complex, or any intermediate that is reached before that rise's top. B3LYP-D4, with estimated thermal terms, judges which minima off the path are so reached. But where such a minimum seemed deep enough to raise the barrier, and its way in lay within about 30 kJ/mol of that top, ωB97M-V at 25 °C settles it for all methods. Every method's barrier is along the path that is lowest by ωB97M-V, which needn't be its own lowest. Rates are Eyring's, with no tunnelling or recrossing. The continuum is that of pure water at 25 °C at every temperature, which is a rough stand-in for a hot or concentrated bath, and its own entropy is counted in the energy. Bringing molecules together costs a gas's entropy here, so a barrier from the separate reactants probably grows too fast with temperature, by roughly 15 kJ/mol in 100 K, and these rates give no reliable activation energy."}, "known_errors": "These calculations missed their check against measurements, in every method. On 31 measured rates of molecules in water, ωB97M-V's barriers are 13 kJ/mol (17%) off on average, which is over a hundredfold in rate. It orders 49 of 53 clearly different pairs of molecules' rates rightly, but its differences are about as far off as the measured ones are large. Against 19 etch rates of Si, Ge and their compounds, each taken as one site's barrier, it's 27 kJ/mol (30%) off, and orders only 16 of 21 clear pairs rightly, so it doesn't predict selectivities. Its 22 activation energies are 30 kJ/mol (51%) too low on average. No molecule tested an oxidation, fluoride's attack on Si, or any bond of Si or Ge but Si–O, and nothing tested HfO₂, ZrO₂, a low-k film or any III–V compound but AlN. For Si–O bonds, ωB97M-V's barriers are 13 kJ/mol (19%) too high on average for four methylsiloxanes with H₃O⁺ and OH⁻, but 30 (30%) too low against six etch rates of silica. H₃O⁺ has to stay beside the bond, and one of its own few waters attacks, so its barrier is probably higher than in a bath. Water's own path also runs in such a bath, so a barrier above water's doesn't mean that this etchant slows the step. In our own tests, three new searches in place of the one, with an earlier and less thorough way of following them up, moved 102 barriers by 4 kJ/mol (6%) on average, 13 of them by over 10, and by at most 26. Converging and vibrating the structures again in a triple-zeta basis on every atom moved 21 smaller cases' barriers by 1.2 kJ/mol (1.4%) on average, and by at most 4. The forces leave out the grid's response. Adding it, on a finer grid, moved 34 structures' free energies by 0.3 kJ/mol on average (0.4% of a typical barrier), and by at most 3.", "separate_reactants": {"about": "The zero of every level is the cluster alone at 1 mol/L, and the etchant together with its waters at 1 mol/L, each in the continuum.", "cluster": {"centre": "Si5", "centre's_charge": 2.17, "centre's_neighbours": [{"atoms": "Si5–O4", "group": "O(B), which leaves", "length_ang": 1.591, "bond_order": 0.75, "charge": -0.89, "hydrogen_bonds_accepted": 0}, {"atoms": "Si5–F6", "group": "F", "length_ang": 1.583, "bond_order": 0.67, "charge": -0.56, "hydrogen_bonds_accepted": 0, "angle_from_the_leaving_atom": 113}, {"atoms": "Si5–F7", "group": "F", "length_ang": 1.583, "bond_order": 0.67, "charge": -0.56, "hydrogen_bonds_accepted": 0, "angle_from_the_leaving_atom": 113}, {"atoms": "Si5–F8", "group": "F", "length_ang": 1.581, "bond_order": 0.67, "charge": -0.56, "hydrogen_bonds_accepted": 0, "angle_from_the_leaving_atom": 109}], "highest_filled_eV": -12.099, "lowest_empty_eV": 0.491}, "etchant_with_its_waters": {"molecules": "H₃O⁺ + 3 H₂O", "highest_filled_eV": -12.24, "imaginary_modes_counted_as_real_per_cm": ["30i"]}}, "mechanism": "associative: the centre takes a new group, and the bond breaks afterwards", "lowest_path_found": [{"point": "the reactants' complex", "molecules": "BSiH₂O₃F₃ + H₃O⁺ + 3 H₂O", "energy_without_thermal_terms_by_ωB97M-V_kJ_per_mol": -27.7, "centre": "Si5", "centre's_charge": 2.14, "centre's_neighbours": [{"atoms": "Si5–O4", "group": "O(B), which leaves", "length_ang": 1.575, "bond_order": 0.77, "charge": -0.87, "hydrogen_bonds_accepted": 0}, {"atoms": "Si5–F6", "group": "F", "length_ang": 1.591, "bond_order": 0.65, "charge": -0.57, "hydrogen_bonds_accepted": 0, "angle_from_the_leaving_atom": 108}, {"atoms": "Si5–F7", "group": "F", "length_ang": 1.584, "bond_order": 0.66, "charge": -0.56, "hydrogen_bonds_accepted": 0, "angle_from_the_leaving_atom": 113}, {"atoms": "Si5–F8", "group": "F", "length_ang": 1.584, "bond_order": 0.66, "charge": -0.56, "hydrogen_bonds_accepted": 0, "angle_from_the_leaving_atom": 116}]}, {"point": "held point 1", "what": "No lower saddle was found for this part, in which Si5–O12 forms. In its place this is the structure relaxed with Si5–O12 held apart, from which DFT falls to the bonded side when it's let go.", "force_left_on_that_bond_eV_per_ang": 0.07, "free_energy_at_25_C_kJ_per_mol": {"ωB97M-V": 44.8, "PBE0-D3(BJ)": 47.7, "r²SCAN-D4": 42.9, "LC-ωPBE-D3(BJ)": 49.2, "ωB97M-V in C-PCM": 49.9}, "energy_without_thermal_terms_by_ωB97M-V_kJ_per_mol": -18.6, "centre": "Si5", "centre's_charge": 2.14, "centre's_neighbours": [{"atoms": "Si5–O4", "group": "O(B), which leaves", "length_ang": 1.577, "bond_order": 0.76, "charge": -0.87, "hydrogen_bonds_accepted": 0}, {"atoms": "Si5–F6", "group": "F", "length_ang": 1.583, "bond_order": 0.67, "charge": -0.56, "hydrogen_bonds_accepted": 0, "angle_from_the_leaving_atom": 110}, {"atoms": "Si5–F7", "group": "F", "length_ang": 1.582, "bond_order": 0.66, "charge": -0.56, "hydrogen_bonds_accepted": 0, "angle_from_the_leaving_atom": 114}, {"atoms": "Si5–F8", "group": "F", "length_ang": 1.586, "bond_order": 0.66, "charge": -0.56, "hydrogen_bonds_accepted": 0, "angle_from_the_leaving_atom": 112}, {"atoms": "Si5–O12", "group": "OH₂", "length_ang": 3.368, "bond_order": 0, "charge": -0.79, "hydrogen_bonds_accepted": 0, "angle_from_the_leaving_atom": 66}]}, {"point": "intermediate 1", "what": "an adduct", "molecules": "BSiH₄O₄F₃ + H₃O⁺ + 2 H₂O", "free_energy_at_25_C_kJ_per_mol": {"ωB97M-V": 38.8, "PBE0-D3(BJ)": 40.8, "r²SCAN-D4": 36.4, "LC-ωPBE-D3(BJ)": 41.7, "ωB97M-V in C-PCM": 50.7}, "energy_without_thermal_terms_by_ωB97M-V_kJ_per_mol": -41.3, "centre": "Si5", "centre's_charge": 2.06, "centre's_neighbours": [{"atoms": "Si5–O4", "group": "O(B), which leaves", "length_ang": 1.631, "bond_order": 0.67, "charge": -0.88, "hydrogen_bonds_accepted": 0}, {"atoms": "Si5–F6", "group": "F", "length_ang": 1.616, "bond_order": 0.62, "charge": -0.59, "hydrogen_bonds_accepted": 0, "angle_from_the_leaving_atom": 119}, {"atoms": "Si5–F7", "group": "F", "length_ang": 1.616, "bond_order": 0.62, "charge": -0.59, "hydrogen_bonds_accepted": 0, "angle_from_the_leaving_atom": 119}, {"atoms": "Si5–F8", "group": "F", "length_ang": 1.669, "bond_order": 0.55, "charge": -0.61, "hydrogen_bonds_accepted": 0, "angle_from_the_leaving_atom": 96}, {"atoms": "Si5–O12", "group": "OH₂", "length_ang": 1.894, "bond_order": 0.4, "charge": -0.7, "hydrogen_bonds_accepted": 0, "angle_from_the_leaving_atom": 88}]}, {"point": "saddle 1", "what": "Between the two ends of its descents, H15 moves from O10 to O9.", "unstable_mode_per_cm": "542i", "that_mode_mostly_changes": ["O10–H15", "O9–H15"], "free_energy_at_25_C_kJ_per_mol": {"ωB97M-V": 57.7, "PBE0-D3(BJ)": 54.4, "r²SCAN-D4": 46.1, "LC-ωPBE-D3(BJ)": 57.0, "ωB97M-V in C-PCM": 79.3}, "energy_without_thermal_terms_by_ωB97M-V_kJ_per_mol": -16.5, "centre": "Si5", "centre's_charge": 2.05, "centre's_neighbours": [{"atoms": "Si5–O4", "group": "O(B), which leaves", "length_ang": 1.639, "bond_order": 0.67, "charge": -0.88, "hydrogen_bonds_accepted": 0}, {"atoms": "Si5–F6", "group": "F", "length_ang": 1.682, "bond_order": 0.54, "charge": -0.61, "hydrogen_bonds_accepted": 1, "angle_from_the_leaving_atom": 95}, {"atoms": "Si5–F7", "group": "F", "length_ang": 1.622, "bond_order": 0.61, "charge": -0.59, "hydrogen_bonds_accepted": 0, "angle_from_the_leaving_atom": 121}, {"atoms": "Si5–F8", "group": "F", "length_ang": 1.622, "bond_order": 0.61, "charge": -0.59, "hydrogen_bonds_accepted": 0, "angle_from_the_leaving_atom": 122}, {"atoms": "Si5–O10", "group": "OH", "length_ang": 1.847, "bond_order": 0.45, "charge": -0.74, "hydrogen_bonds_accepted": 2, "angle_from_the_leaving_atom": 86}], "other_changing_bonds": [{"atoms": "O9–H15", "length_ang": 1.199, "bond_order": 0.42}, {"atoms": "O10–H15", "length_ang": 1.222, "bond_order": 0.41}]}, {"point": "intermediate 2", "what": "an adduct", "molecules": "BSiH₃O₄F₃⁻ + 2 H₃O⁺ + H₂O", "free_energy_at_25_C_kJ_per_mol": {"ωB97M-V": 55.5, "PBE0-D3(BJ)": 54.1, "r²SCAN-D4": 47.2, "LC-ωPBE-D3(BJ)": 56.3, "ωB97M-V in C-PCM": 79.1}, "energy_without_thermal_terms_by_ωB97M-V_kJ_per_mol": -28.4, "centre": "Si5", "centre's_charge": 2.03, "centre's_neighbours": [{"atoms": "Si5–O4", "group": "O(B), which leaves", "length_ang": 1.656, "bond_order": 0.65, "charge": -0.87, "hydrogen_bonds_accepted": 0}, {"atoms": "Si5–F6", "group": "F", "length_ang": 1.708, "bond_order": 0.5, "charge": -0.62, "hydrogen_bonds_accepted": 1, "angle_from_the_leaving_atom": 94}, {"atoms": "Si5–F7", "group": "F", "length_ang": 1.708, "bond_order": 0.49, "charge": -0.61, "hydrogen_bonds_accepted": 1, "angle_from_the_leaving_atom": 90}, {"atoms": "Si5–F8", "group": "F", "length_ang": 1.63, "bond_order": 0.61, "charge": -0.59, "hydrogen_bonds_accepted": 0, "angle_from_the_leaving_atom": 119}, {"atoms": "Si5–O12", "group": "OH", "length_ang": 1.687, "bond_order": 0.65, "charge": -0.84, "hydrogen_bonds_accepted": 1, "angle_from_the_leaving_atom": 118}]}, {"point": "saddle 2", "what": "Between the two ends of its descents, H19 moves from O10 to O4.", "unstable_mode_per_cm": "577i", "that_mode_mostly_changes": ["O10–H19", "O4–H19"], "free_energy_at_25_C_kJ_per_mol": {"ωB97M-V": 58.0, "PBE0-D3(BJ)": 55.0, "r²SCAN-D4": 46.1, "LC-ωPBE-D3(BJ)": 57.5, "ωB97M-V in C-PCM": 77.2}, "energy_without_thermal_terms_by_ωB97M-V_kJ_per_mol": -16.0, "centre": "Si5", "centre's_charge": 2.05, "centre's_neighbours": [{"atoms": "Si5–O4", "group": "OH(B), which leaves", "length_ang": 1.834, "bond_order": 0.44, "charge": -0.76, "hydrogen_bonds_accepted": 0}, {"atoms": "Si5–F6", "group": "F", "length_ang": 1.629, "bond_order": 0.59, "charge": -0.57, "hydrogen_bonds_accepted": 1, "angle_from_the_leaving_atom": 89}, {"atoms": "Si5–F7", "group": "F", "length_ang": 1.62, "bond_order": 0.61, "charge": -0.59, "hydrogen_bonds_accepted": 0, "angle_from_the_leaving_atom": 87}, {"atoms": "Si5–F8", "group": "F", "length_ang": 1.667, "bond_order": 0.56, "charge": -0.62, "hydrogen_bonds_accepted": 0, "angle_from_the_leaving_atom": 179}, {"atoms": "Si5–O11", "group": "OH", "length_ang": 1.664, "bond_order": 0.69, "charge": -0.84, "hydrogen_bonds_accepted": 1, "angle_from_the_leaving_atom": 88}], "other_changing_bonds": [{"atoms": "O4–H19", "length_ang": 1.195, "bond_order": 0.41}, {"atoms": "O10–H19", "length_ang": 1.228, "bond_order": 0.4}]}, {"point": "intermediate 3", "what": "an adduct", "molecules": "BSiH₄O₄F₃ + H₃O⁺ + 2 H₂O", "free_energy_at_25_C_kJ_per_mol": {"ωB97M-V": 47.3, "PBE0-D3(BJ)": 48.7, "r²SCAN-D4": 41.7, "LC-ωPBE-D3(BJ)": 47.7, "ωB97M-V in C-PCM": 64.4}, "energy_without_thermal_terms_by_ωB97M-V_kJ_per_mol": -22.8, "centre": "Si5", "centre's_charge": 2.06, "centre's_neighbours": [{"atoms": "Si5–O4", "group": "OH(B), which leaves", "length_ang": 1.924, "bond_order": 0.36, "charge": -0.69, "hydrogen_bonds_accepted": 0}, {"atoms": "Si5–F6", "group": "F", "length_ang": 1.656, "bond_order": 0.57, "charge": -0.62, "hydrogen_bonds_accepted": 0, "angle_from_the_leaving_atom": 178}, {"atoms": "Si5–F7", "group": "F", "length_ang": 1.612, "bond_order": 0.62, "charge": -0.58, "hydrogen_bonds_accepted": 0, "angle_from_the_leaving_atom": 87}, {"atoms": "Si5–F8", "group": "F", "length_ang": 1.616, "bond_order": 0.61, "charge": -0.59, "hydrogen_bonds_accepted": 0, "angle_from_the_leaving_atom": 84}, {"atoms": "Si5–O9", "group": "OH", "length_ang": 1.648, "bond_order": 0.72, "charge": -0.87, "hydrogen_bonds_accepted": 1, "angle_from_the_leaving_atom": 86}], "imaginary_modes_counted_as_real_per_cm": ["9i"]}, {"point": "saddle 3", "what": "Between the two ends of its descents, Si5–O4 breaks.", "unstable_mode_per_cm": "32i", "that_mode_mostly_changes": ["O4–Si5"], "free_energy_at_25_C_kJ_per_mol": {"ωB97M-V": 57.7, "PBE0-D3(BJ)": 59.8, "r²SCAN-D4": 54.5, "LC-ωPBE-D3(BJ)": 64.2, "ωB97M-V in C-PCM": 70.7}, "energy_without_thermal_terms_by_ωB97M-V_kJ_per_mol": -19.2, "centre": "Si5", "centre's_charge": 2.11, "centre's_neighbours": [{"atoms": "Si5–O4", "group": "OH(B), which leaves", "length_ang": 2.417, "bond_order": 0.15, "charge": -0.72, "hydrogen_bonds_accepted": 0}, {"atoms": "Si5–F6", "group": "F", "length_ang": 1.607, "bond_order": 0.63, "charge": -0.58, "hydrogen_bonds_accepted": 0, "angle_from_the_leaving_atom": 177}, {"atoms": "Si5–F7", "group": "F", "length_ang": 1.586, "bond_order": 0.66, "charge": -0.56, "hydrogen_bonds_accepted": 0, "angle_from_the_leaving_atom": 77}, {"atoms": "Si5–F8", "group": "F", "length_ang": 1.591, "bond_order": 0.64, "charge": -0.56, "hydrogen_bonds_accepted": 1, "angle_from_the_leaving_atom": 78}, {"atoms": "Si5–O11", "group": "OH", "length_ang": 1.623, "bond_order": 0.76, "charge": -0.86, "hydrogen_bonds_accepted": 1, "angle_from_the_leaving_atom": 79}]}, {"point": "the products' complex", "molecules": "SiH₃O₂F₃ + BH₃O₃ + H₃O⁺ + H₂O", "energy_without_thermal_terms_by_ωB97M-V_kJ_per_mol": -43.5, "centre": "Si5", "centre's_charge": 2.06, "centre's_neighbours": [{"atoms": "Si5–O4", "group": "OH(B), which leaves", "length_ang": 4.955, "bond_order": 0, "charge": -0.7, "hydrogen_bonds_accepted": 1}, {"atoms": "Si5–F6", "group": "F", "length_ang": 1.619, "bond_order": 0.61, "charge": -0.59, "hydrogen_bonds_accepted": 0}, {"atoms": "Si5–F7", "group": "F", "length_ang": 1.662, "bond_order": 0.56, "charge": -0.62, "hydrogen_bonds_accepted": 0}, {"atoms": "Si5–F8", "group": "F", "length_ang": 1.62, "bond_order": 0.61, "charge": -0.59, "hydrogen_bonds_accepted": 0}, {"atoms": "Si5–O11", "group": "OH₂", "length_ang": 1.854, "bond_order": 0.43, "charge": -0.7, "hydrogen_bonds_accepted": 0}, {"atoms": "Si5–O12", "group": "OH", "length_ang": 1.662, "bond_order": 0.69, "charge": -0.86, "hydrogen_bonds_accepted": 1}]}], "barrier": {"range_over_the_methods_kJ_per_mol": 24.8, "that_range_as_percent_of_ωB97M-V's_barrier": 43, "by_ωB97M-V_it_runs": "from the separate reactants to saddle 2", "its_parts_by_ωB97M-V_kJ_per_mol": {"energy_in_a_vacuum": 47.7, "the_continuum": -63.7, "zero_point_energy": 9.7, "thermal_enthalpy": -9.1, "minus_T_times_entropy": 73.5}, "the_same_rise_by_the_structures'_B3LYP-D4_kJ_per_mol": 52.2}, "rates": [{"celsius": 25, "barrier_by_ωB97M-V_kJ_per_mol": 58.0, "log10_of_the_rate_per_second_with_1_mol_per_L_of_etchant": {"ωB97M-V": 2.6, "PBE0-D3(BJ)": 2.3, "r²SCAN-D4": 3.2, "LC-ωPBE-D3(BJ)": 1.5, "ωB97M-V in C-PCM": -1.1}, "log10_of_the_dilute_rate_constant_from_the_separate_reactants_by_ωB97M-V_L_per_mol_s": 2.6}, {"celsius": 80, "barrier_by_ωB97M-V_kJ_per_mol": 70.8, "log10_of_the_rate_per_second_with_1_mol_per_L_of_etchant": {"ωB97M-V": 2.4, "PBE0-D3(BJ)": 2.3, "r²SCAN-D4": 3.1, "LC-ωPBE-D3(BJ)": 1.6, "ωB97M-V in C-PCM": -0.7}}, {"celsius": 160, "barrier_by_ωB97M-V_kJ_per_mol": 89.2, "log10_of_the_rate_per_second_with_1_mol_per_L_of_etchant": {"ωB97M-V": 2.2, "PBE0-D3(BJ)": 2.3, "r²SCAN-D4": 2.9, "LC-ωPBE-D3(BJ)": 1.7, "ωB97M-V in C-PCM": -0.4}}], "net_reaction": {"about": "That bond's reaction with the neutral reagent, between separate molecules in the continuum with no explicit water, each at 1 mol/L but for water, which is pure. Against eight measured equilibria, ωB97M-V's net reactions are 28 kJ/mol (109%) too favourable for the four in which HF replaces a borate's OH, and 6 (47%) off on average for the rest.", "smiles": "O + OB(O)O[Si](F)(F)F >> OB(O)O + O[Si](F)(F)F", "free_energy_at_25_C_kJ_per_mol": {"ωB97M-V": -14.6, "PBE0-D3(BJ)": -15.4, "r²SCAN-D4": -15.1, "LC-ωPBE-D3(BJ)": -15.1, "CCSD(T)": -13.5, "ωB97M-V in C-PCM": -14.0}, "energy_without_thermal_terms_by_ωB97M-V_kJ_per_mol": 1.0}, "other_saddles_or_held_points": {"about": "These are the structures' own B3LYP-D4 energies, with no thermal terms, above the reactants' complex. None is on the paths above.", "list": [{"between": ["an adduct", "an adduct"], "is_a_saddle": true, "energy_kJ_per_mol": 19.6, "changing_bonds_ang": ["O–H 1.15", "O–H 1.28"]}, {"between": ["an adduct", "an adduct"], "is_a_saddle": true, "energy_kJ_per_mol": 22.8, "changing_bonds_ang": ["O–H 1.20", "O–H 1.22"]}, {"between": ["the products' complex", "an adduct"], "is_a_saddle": true, "energy_kJ_per_mol": 30.5, "changing_bonds_ang": ["O–Si 2.44"]}, {"between": ["the products' complex", "an adduct"], "is_a_saddle": true, "energy_kJ_per_mol": 35.5, "changing_bonds_ang": ["O–Si 2.65", "O–H 1.23", "O–H 1.19"]}, {"between": ["intermediate 1", "an adduct"], "is_a_saddle": true, "energy_kJ_per_mol": 37.4, "changing_bonds_ang": ["Si–O 3.09"]}, {"between": ["intermediate 1", "an adduct"], "is_a_saddle": true, "energy_kJ_per_mol": 45.2, "changing_bonds_ang": ["O–H 1.28", "O–H 1.15"]}, {"between": ["the products' complex", "an adduct"], "is_a_saddle": true, "energy_kJ_per_mol": 49.9, "changing_bonds_ang": ["O–Si 2.30", "O–H 1.03", "O–H 1.53"]}]}, "starts_in_the_search": 25972, "series": ["SiF₃ bound to a glass's dopant through O, in which what changes is the group that leaves", "SiF₃–OB(OH)₂ with each etchant"], "structures_ang": {"the separate cluster": ["O -0.459 -1.882 -1.323", "B -0.449 -0.943 -0.343", "O -1.244 -1.026 0.756", "O 0.401 0.158 -0.443", "Si 0.747 1.443 0.429", "F -0.499 2.400 0.629", "F 1.290 1.078 1.870", "F 1.872 2.278 -0.303", "H 0.159 -1.699 -2.048", "H -1.817 -1.808 0.776"], "the reactants' complex": ["O 1.302 -1.824 -1.548", "B 0.900 -0.544 -1.324", "O -0.188 -0.003 -1.939", "O 1.645 0.229 -0.451", "Si 2.555 0.475 0.811", "F 3.789 1.375 0.366", "F 1.835 1.312 1.947", "F 3.203 -0.820 1.451", "O -2.542 -1.199 -0.900", "O 0.330 -1.102 1.858", "O -0.856 2.238 -0.457", "O -1.705 0.244 1.035", "H 0.736 -2.306 -2.171", "H -0.406 0.889 -1.583", "H -2.126 -0.345 0.299", "H -3.384 -0.922 -1.296", "H -1.847 -0.917 -1.530", "H 0.303 -2.009 1.510", "H 0.378 -1.202 2.823", "H -1.548 2.868 -0.715", "H -0.115 2.780 -0.140", "H -1.359 1.063 0.557", "H -0.900 -0.278 1.395"], "held point 1": ["O -3.103 0.741 -0.952", "B -1.792 0.400 -1.006", "O -0.876 1.237 -1.592", "O -1.318 -0.833 -0.597", "Si -0.918 -1.823 0.564", "F -0.774 -3.291 -0.010", "F 0.444 -1.470 1.284", "F -2.021 -1.889 1.702", "O 1.816 -1.735 -1.367", "O 1.641 0.795 -1.011", "O 1.685 1.340 1.518", "O -1.169 1.398 1.516", "H -3.674 0.075 -0.540", "H -1.225 2.092 -1.889", "H 1.713 0.997 -0.014", "H 2.154 -1.961 -2.249", "H 2.425 -2.166 -0.746", "H -0.196 1.400 1.616", "H 0.698 1.022 -1.282", "H 2.178 2.144 1.753", "H 2.061 0.634 2.071", "H 1.755 -0.219 -1.147", "H -1.504 1.111 2.378"], "intermediate 1": ["O 0.796 1.632 -1.714", "B 0.790 1.947 -0.371", "O 1.246 3.155 0.059", "O 0.301 0.958 0.437", "Si 0.011 0.568 1.994", "F -1.485 0.733 2.580", "F 1.131 -0.254 2.820", "F 0.504 2.026 2.638", "O -0.113 -0.809 -2.063", "O 1.237 -2.187 -0.294", "O -2.314 -0.846 -0.653", "O -0.575 -1.132 1.397", "H 1.139 2.308 -2.318", "H 1.179 3.253 1.024", "H 0.244 0.135 -2.038", "H -1.019 -0.797 -1.603", "H 0.481 -1.364 -1.454", "H 2.157 -1.908 -0.152", "H 1.271 -3.150 -0.424", "H -2.951 -1.550 -0.860", "H -1.332 -1.072 0.751", "H 0.130 -1.623 0.891", "H -2.826 -0.020 -0.648"], "saddle 1": ["O -1.302 -1.699 1.275", "B -1.779 -1.050 0.159", "O -3.035 -1.313 -0.301", "O -0.911 -0.158 -0.416", "Si -0.815 0.879 -1.682", "F -2.375 0.574 -2.231", "F -0.178 0.398 -3.095", "F -1.141 2.461 -1.532", "O 2.312 -0.636 -0.565", "O 0.891 1.251 -1.078", "O 1.203 -0.861 1.888", "O 1.015 1.617 1.538", "H -1.917 -2.330 1.679", "H -3.242 -0.788 -1.094", "H 1.621 0.289 -0.890", "H 2.156 -1.396 -1.152", "H 1.996 -0.896 0.343", "H 1.379 1.920 -1.588", "H 0.929 1.639 0.532", "H 0.307 -1.276 1.802", "H 1.616 -1.212 2.694", "H 1.074 0.598 1.793", "H 0.197 1.989 1.920"], "intermediate 2": ["O 1.229 1.365 2.796", "B 0.900 1.416 1.476", "O 1.763 2.042 0.589", "O -0.230 0.899 0.918", "Si -1.443 -0.156 1.316", "F -0.907 -0.336 2.927", "F -2.061 -0.037 -0.272", "F -2.858 0.426 1.876", "O -0.239 -0.286 -2.221", "O 1.699 1.358 -1.876", "O -0.147 -2.633 -1.102", "O -1.196 -1.802 1.039", "H 0.570 0.850 3.297", "H 2.586 2.382 0.976", "H -0.714 -3.286 -1.555", "H -0.986 -0.028 -1.629", "H -0.582 -0.248 -3.130", "H 1.543 2.146 -2.429", "H 0.910 0.706 -2.018", "H -0.106 -1.795 -1.679", "H -0.615 -2.344 -0.211", "H 1.732 1.657 -0.892", "H -0.849 -2.295 1.800"], "saddle 2": ["O -1.751 -1.432 -0.217", "B -1.320 -0.680 0.846", "O -1.444 -1.160 2.110", "O -0.773 0.565 0.543", "Si 0.289 1.712 1.502", "F -0.533 1.300 2.847", "F -0.306 2.900 0.576", "F 1.233 2.780 2.365", "O 0.074 -1.315 -2.246", "O -0.954 1.122 -1.808", "O 1.601 0.820 0.998", "O 2.014 -1.089 -0.647", "H -2.173 -2.264 0.049", "H -1.198 -0.522 2.799", "H 0.148 -1.935 -2.989", "H -0.525 0.352 -2.260", "H -0.666 -1.619 -1.671", "H -0.441 1.914 -2.043", "H -0.864 0.866 -0.610", "H 1.793 -0.329 0.011", "H 2.464 1.137 1.310", "H 1.234 -1.211 -1.329", "H 2.100 -1.913 -0.133"], "intermediate 3": ["O 1.354 1.409 -1.822", "B 0.613 0.296 -1.605", "O 0.844 -0.956 -2.078", "O -0.527 0.442 -0.797", "Si -1.211 1.971 0.150", "F -1.862 3.265 0.952", "F -1.250 2.717 -1.279", "F -2.459 1.003 0.490", "O 0.166 1.898 1.051", "O 1.766 -0.212 1.553", "O 0.508 -2.295 1.389", "O -1.557 -1.873 -0.197", "H 2.128 1.276 -2.390", "H 1.633 -1.041 -2.633", "H 0.254 2.579 1.737", "H 1.194 0.576 1.355", "H -0.992 -0.436 -0.598", "H 1.070 -1.333 1.453", "H 2.482 -0.200 0.897", "H -0.313 -2.175 0.817", "H 0.212 -2.553 2.280", "H -1.616 -2.490 -0.946", "H -2.436 -1.870 0.219"], "saddle 3": ["O 2.785 -0.474 -0.819", "B 1.622 0.234 -0.878", "O 1.650 1.606 -0.773", "O 0.411 -0.399 -1.033", "Si -0.300 -2.552 -0.195", "F -0.762 -4.018 0.274", "F -1.402 -2.213 -1.284", "F 1.126 -2.886 -0.816", "O 0.377 2.453 1.595", "O -1.884 1.089 -1.170", "O -0.339 -1.675 1.170", "O -1.469 0.768 1.385", "H 2.668 -1.430 -0.936", "H 2.551 1.966 -0.758", "H 0.903 2.253 0.788", "H 0.977 2.301 2.344", "H -0.363 0.202 -1.153", "H -2.644 0.664 -1.600", "H -1.877 2.008 -1.486", "H -1.044 -0.134 1.370", "H -0.518 -2.158 1.997", "H -0.698 1.466 1.545", "H -1.774 0.929 0.433"], "the products' complex": ["O 3.761 -0.729 1.160", "B 2.531 -0.570 0.600", "O 1.452 -0.291 1.405", "O 2.266 -0.671 -0.748", "Si -1.791 1.701 0.822", "F -1.008 2.033 2.200", "F -2.411 3.239 0.720", "F -3.266 1.034 0.874", "O -1.731 -1.824 -0.872", "O 0.015 -0.183 -1.939", "O -1.143 -0.024 1.022", "O -0.985 1.798 -0.629", "H 4.478 -0.924 0.538", "H 1.667 -0.233 2.349", "H -1.490 -2.748 -0.691", "H 3.028 -0.868 -1.316", "H -2.624 -1.849 -1.255", "H 0.904 -0.393 -1.498", "H -0.625 -0.917 -1.674", "H -0.153 -0.137 1.137", "H -1.452 -0.729 0.386", "H -1.076 2.634 -1.115", "H -0.346 0.649 -1.474"]}, "run_times": ["search by a learned potential (OrbMol-v2) plus a model of solvation, 4 runs (13 to 23 atoms): 310 to 1,665 s each on 16 vCPUs (AMD EPYC, Intel Xeon).", "convergence of saddles, with the descents to their ends, by B3LYP-D4 in C-PCM water, in PySCF, 21 runs (23 atoms): 193 to 1,568 s each on 8 vCPUs (AMD EPYC, Intel Xeon).", "relaxation of the lowest candidates by B3LYP-D4 in C-PCM water, in PySCF, 9 runs (23 atoms): 39 to 408 s each on 8 vCPUs (AMD EPYC, Intel Xeon).", "vibrations by B3LYP-D4 in C-PCM water, in PySCF, 9 runs (23 atoms): 477 to 747 s each on 16 vCPUs (AMD EPYC, Intel Xeon).", "def2-TZVPD single points in PySCF, in four functionals in SMD water, and in ωB97M-V also in C-PCM and a vacuum, 21 runs (3 to 23 atoms): 18 to 1,290 s each on 4 vCPUs (AMD EPYC, Intel Xeon).", "search by a learned potential (OrbMol-v2) plus a model of solvation, 4 runs (3 to 10 atoms): 10 to 184 s each on 4 vCPUs (AMD EPYC).", "relaxation of the lowest candidates by B3LYP-D4 in C-PCM water, in PySCF, 5 runs (3 to 13 atoms): 16 to 211 s each on 4 vCPUs (AMD EPYC).", "vibrations by B3LYP-D4 in C-PCM water, in PySCF, 5 runs (3 to 13 atoms): 7 to 187 s each on 4 vCPUs (AMD EPYC, Intel Xeon)."]}